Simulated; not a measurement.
{"material": "GaSe-type AlSe on ZrS₂, parallel", "series": ["One layer on ZrS₂, parallel, on a common lattice: the upper layer changes", "GaSe-type AlSe on one layer, parallel, on a common lattice: the lower layer changes"], "method": "Plane-wave PAW DFT in VASP, with static nuclei and a dipole correction, for a free-standing stack. It's relaxed in r²SCAN+rVV10 at 380 eV and 12×12 k-points, and again in each of rev-vdW-DF2, optB86b-vdW and LDA, on that method's own lattice. The layers are strained to one lattice, at which their tensions cancel, so there is no moiré. HSE06-D3(BJ) gives single points on the r²SCAN+rVV10 structures, at 350 eV and 9×9 k-points. Levels are generalised Kohn–Sham ones, on the mesh and the lines of symmetry, or for HSE06 on its mesh and at the main method's edges and valleys. Spin–orbit coupling is left out unless it's named, and starts with spin were tried in r²SCAN+rVV10. Each layer's type of structure is assumed, and it may never have been made in that form. The whole upper layer is shifted along the cell's long diagonal, and at each shift only its mean place in the plane is held. Each stacking keeps its symmetry, which in the hollows is threefold. Barriers and stresses are read from a Fourier series through those energies and slopes. Real bilayers switch by moving their walls, so the barrier gives no coercive field. The FFT grids are set by hand, so that compared runs share them, and VASP warns wherever one is under its accurate size.", "definitions": "In the eclipsed stacking the facing anions lie over each other, and the hollow ones are a third and two thirds of the cell's long diagonal from it. A stacking's letters are its planes' sites from the bottom, with capitals for the anions and a space between layers. Two layers are parallel if the sites run the same way from the first plane of each to its second. The binding energy is against the layers alone on the same lattice, per area of one interface, and a spacing is between the facing planes of atoms. The potential's step is the electrostatic potential in the vacuum above less that below, and so is positive where the dipole points up. An electron's vacuum level is that much higher below than above. The polarisation is the dipole per area, which is ε₀ times the step. The moved electrons are those that cross the middle of a gap as the layers are put together.", "known_errors": ["Against measurements, r²SCAN+rVV10's mean absolute error, as a share of their mean, is 16% for the steps of BN's and four dichalcogenides' parallel stacks of 2 to 6 layers (chiefly Wang et al., arXiv:2108.07659, and Cao et al., arXiv:2407.20303; 14 values, mostly too low; 18% in changes between like cases, with 13 of 16 the right way; mark met); 2.8% for a BN bilayer's steps up to 1.7 GPa (arXiv:2609.30491; 5 values, mostly too high; 13% in changes between like cases, with 10 of 10 the right way; mark met); 6% for the splittings at K between the layers of WSe₂ (2 values; 36% in changes between like cases, with 1 of 1 the right way; mark met); 7% for bilayers' shear modes (10 values, mostly too low; 29% in changes between like cases, with 4 of 4 the right way; mark met); 6% for their breathing modes (7 values, mostly too low; 48% in changes between like cases, with 5 of 5 the right way; mark met); 51% for a shear wall's width in WS₂ (Weston et al., arXiv:1911.12664, who don't define it; 1 value, too high; mark missed); 0.3% for hexagonal layers' lattice constants, against their bulk crystals' (11 values, mostly too high; 2.2% in changes between like cases, with 53 of 53 the right way; mark met); 1.6% for the distances between layers' middles, against their bulk crystals' (13 values, mostly too high; 3.4% in changes between like cases, with 67 of 67 the right way; mark met). The marks are our own, and were set beforehand.", "Barriers and binding energies weren't checked against measurements. In an early sample of these bilayers, the bridge's energy differs from the RPA's by 6% (40 cases, and 30% at worst) in r²SCAN+rVV10, and by 77% (40 cases, mostly above, and 124% at worst) in HSE06-D3(BJ). Neither the RPA nor HSE06-D3(BJ) has its own spacings, on which that energy depends steeply.", "The LDA has no long-range dispersion. Its binding energies in an early sample of bilayers differ from r²SCAN+rVV10's by 34% (144 cases, mostly below, and 50% at worst).", "In an early sample, Quantum ESPRESSO differs from VASP by 7% (47 cases, mostly below, and at worst −9.9 against +1.9 mV) in the step, and 11% (56 cases, mostly below, and 18% at worst) in the bridge's energy. Each such percentage is the sum of the differences' sizes over the sum of the values'. A later case can differ by more than the sample's worst.", "A Janus layer's own step differs between the codes through Quantum ESPRESSO's potentials, which were made for PBE. In one MoSSe layer its step is 11% under VASP's with PseudoDojo's and 5% over with SG15's, while harder potentials move VASP's by under 2%.", "Band edges and gaps weren't checked against measurements. These methods' gaps, HSE06's included, are usually under a free layer's quasiparticle gap."], "layers_from_the_bottom": [{"layer": "ZrS₂", "structure": "octahedral (T)", "r²SCAN+rVV10": {"own_lattice_constant_A": 3.677, "strain_percent": 0.9, "size_of_its_own_step_V": 0.0}}, {"layer": "GaSe-type AlSe", "structure": "of GaSe's type", "r²SCAN+rVV10": {"own_lattice_constant_A": 3.741, "strain_percent": -0.84, "size_of_its_own_step_V": 0.0}}], "symmetry": "The two hollow stackings aren't related by symmetry, so they can differ in energy, and their dipoles needn't be opposite.", "lattice_constant_A": {"r²SCAN+rVV10": 3.71, "rev-vdW-DF2": 3.707, "optB86b-vdW": 3.702, "LDA": 3.651}, "binding_energy_in_the_lower_hollow_meV_per_A2": {"r²SCAN+rVV10": 15.79, "LDA": 11.08}, "stackings": {"first hollow": {"sites": "AbC AbbA", "spacing_A": {"r²SCAN+rVV10": 3.145, "rev-vdW-DF2": 3.052, "optB86b-vdW": 3.061, "LDA": 2.912}, "potential's_step_mV": {"r²SCAN+rVV10": 96.6, "rev-vdW-DF2": 118.3, "optB86b-vdW": 119.2, "LDA": 166.4, "HSE06-D3(BJ)": 44.0}, "upward_force_left_on_the_upper_layer_eV_per_A_per_cell": {"HSE06-D3(BJ)": -0.091}, "electrons_moved_up_1e12_per_cm2": {"r²SCAN+rVV10": [-2.64]}, "shear_mode_of_rigid_layers_per_cm": {"r²SCAN+rVV10": 17.8, "rev-vdW-DF2": 18.7, "optB86b-vdW": 18.5, "LDA": 19.8}, "breathing_mode_of_rigid_layers_per_cm": {"r²SCAN+rVV10": 34.6, "rev-vdW-DF2": 35.9, "optB86b-vdW": 35.6, "LDA": 37.9}, "gap_eV": {"r²SCAN+rVV10": 0.883, "rev-vdW-DF2": 0.695, "rev-vdW-DF2 with spin–orbit coupling": 0.678, "optB86b-vdW": 0.705, "LDA": 0.635, "HSE06": 1.319}, "valence_and_conduction_edges_against_the_vacuum_above_eV": {"r²SCAN+rVV10": [-6.04, -5.157], "rev-vdW-DF2": [-6.023, -5.327], "rev-vdW-DF2 with spin–orbit coupling": [-6.005, -5.326], "optB86b-vdW": [-5.996, -5.29], "LDA": [-5.992, -5.356], "HSE06": [-6.331, -5.012]}, "their_places": {"r²SCAN+rVV10": ["0.28 of the way from Γ to K, with 10% and 90% on the layers from the bottom", "M, with 99% and 1% on the layers from the bottom"], "rev-vdW-DF2 with spin–orbit coupling": ["0.24 of the way from Γ to K, with 16% and 84% on the layers from the bottom", "M, with 99% and 1% on the layers from the bottom"], "HSE06": ["0.28 of the way from Γ to K, with 9% and 91% on the layers from the bottom", "M, with 99% and 1% on the layers from the bottom"]}}, "second hollow": {"sites": "AbC BccB", "energy_over_the_first_hollow_meV_per_cell": {"r²SCAN+rVV10": 10.91, "optB86b-vdW": 15.9, "LDA": 20.84, "HSE06-D3(BJ)": 20.26}, "spacing_A": {"r²SCAN+rVV10": 3.255, "rev-vdW-DF2": 3.162, "optB86b-vdW": 3.168, "LDA": 3.048}, "potential's_step_mV": {"r²SCAN+rVV10": 70.8, "rev-vdW-DF2": 84.9, "optB86b-vdW": 83.2, "LDA": 117.2, "HSE06-D3(BJ)": 31.0}, "upward_force_left_on_the_upper_layer_eV_per_A_per_cell": {"HSE06-D3(BJ)": -0.093}, "electrons_moved_up_1e12_per_cm2": {"r²SCAN+rVV10": [-2.05]}, "shear_mode_of_rigid_layers_per_cm": {"r²SCAN+rVV10": 13.6, "rev-vdW-DF2": 13.4, "optB86b-vdW": 13.5, "LDA": 12.6}, "breathing_mode_of_rigid_layers_per_cm": {"r²SCAN+rVV10": 33.0, "rev-vdW-DF2": 34.7, "optB86b-vdW": 34.5, "LDA": 35.0}, "gap_eV": {"r²SCAN+rVV10": 0.882, "rev-vdW-DF2": 0.696, "rev-vdW-DF2 with spin–orbit coupling": 0.681, "optB86b-vdW": 0.702, "LDA": 0.642, "HSE06": 1.331}, "valence_and_conduction_edges_against_the_vacuum_above_eV": {"r²SCAN+rVV10": [-6.057, -5.175], "rev-vdW-DF2": [-6.045, -5.349], "rev-vdW-DF2 with spin–orbit coupling": [-6.028, -5.348], "optB86b-vdW": [-6.017, -5.315], "LDA": [-6.029, -5.387], "HSE06": [-6.348, -5.018]}, "their_places": {"r²SCAN+rVV10": ["0.28 of the way from Γ to K, with 8% and 92% on the layers from the bottom", "M, with 100% and 0% on the layers from the bottom"], "rev-vdW-DF2 with spin–orbit coupling": ["0.25 of the way from Γ to K, with 13% and 87% on the layers from the bottom", "M, with 99% and 1% on the layers from the bottom"], "HSE06": ["0.28 of the way from Γ to K, with 8% and 92% on the layers from the bottom", "M, with 100% and 0% on the layers from the bottom"]}}, "bridge": {"sites": "midway between the hollows", "energy_over_the_first_hollow_meV_per_cell": {"r²SCAN+rVV10": 18.0, "LDA": 23.34, "HSE06-D3(BJ)": 28.77}, "spacing_A": {"r²SCAN+rVV10": 3.29, "LDA": 3.082}, "potential's_step_mV": {"r²SCAN+rVV10": 93.0, "LDA": 161.3, "HSE06-D3(BJ)": 45.4}, "upward_force_left_on_the_upper_layer_eV_per_A_per_cell": {"HSE06-D3(BJ)": -0.088}}, "eclipsed": {"sites": "AbC CaaC", "energy_over_the_first_hollow_meV_per_cell": {"r²SCAN+rVV10": 67.74, "optB86b-vdW": 72.33, "LDA": 63.07, "HSE06-D3(BJ)": 105.3}, "spacing_A": {"r²SCAN+rVV10": 3.736, "rev-vdW-DF2": 3.628, "optB86b-vdW": 3.628, "LDA": 3.533}, "potential's_step_mV": {"r²SCAN+rVV10": 135.2, "rev-vdW-DF2": 178.4, "optB86b-vdW": 175.2, "LDA": 236.1, "HSE06-D3(BJ)": 84.5}, "upward_force_left_on_the_upper_layer_eV_per_A_per_cell": {"HSE06-D3(BJ)": -0.079}}}, "sliding_between_the_hollows": {"change_in_the_step_from_the_first_to_the_second_mV": {"r²SCAN+rVV10": -25.8, "rev-vdW-DF2": -33.3, "optB86b-vdW": -36.0, "LDA": -49.2, "HSE06-D3(BJ)": -13.0}, "half_the_change_in_polarisation_pC_per_m": {"r²SCAN+rVV10": 0.114, "rev-vdW-DF2": 0.148, "optB86b-vdW": 0.16, "LDA": 0.218, "HSE06-D3(BJ)": 0.058}, "methods_agree_on_that_change's_sign": "yes", "methods_agree_on_the_lower_hollow": "yes", "barrier_from_the_lower_hollow_meV_per_cell": {"r²SCAN+rVV10": 18.43, "LDA": 25.1}, "barrier_from_the_lower_hollow_meV_per_A2": {"r²SCAN+rVV10": 1.546, "LDA": 2.174}, "barrier_from_the_higher_hollow_meV_per_cell": {"r²SCAN+rVV10": 7.51, "LDA": 4.26}, "largest_shear_stress_out_of_the_lower_hollow_MPa": {"r²SCAN+rVV10": 327.0, "optB86b-vdW": 380.0, "LDA": 433.0}}, "r²SCAN+rVV10_along_the_long_diagonal": {"shift_from_the_eclipsed_stacking_A": [0.0, 1.071, 2.142, 2.677, 3.213, 3.748, 4.284, 5.354], "energy_meV_per_cell": [67.74, 42.6, 0.0, 9.12, 18.0, 15.86, 10.91, 44.01], "spacing_A": [3.736, 3.507, 3.145, 3.23, 3.29, 3.279, 3.255, 3.524], "potential's_step_mV": [135.2, 125.4, 96.6, 101.7, 93.0, 79.3, 70.8, 114.7]}, "r²SCAN+rVV10_structure_in_the_first_hollow": {"cell_A": [[3.2127, -1.8548, 0.0], [3.2127, 1.8548, 0.0], [0.0, 0.0, 25.0]], "fractional_positions": {"S": "0.0000 0.0000 0.2815; 0.6667 0.6667 0.3957", "Zr": "0.3333 0.3333 0.3385", "Se": "0.0000 0.0000 0.5215; 0.0000 0.0000 0.7174", "Al": "0.3333 0.3333 0.5679; 0.3333 0.3333 0.6710"}}, "run_times": ["r²SCAN+rVV10 relaxation in VASP, 15 runs (3 to 7 atoms): 47 to 388 s each on 8 vCPUs (AMD EPYC, Intel Xeon).", "r²SCAN+rVV10 relaxation in VASP, 5 runs (7 atoms): 272 to 539 s each on 16 vCPUs (AMD EPYC).", "r²SCAN+rVV10 single point and bands in VASP, 2 runs (7 atoms): 181 to 260 s each on 16 vCPUs (AMD EPYC).", "r²SCAN+rVV10 single points in VASP, 2 runs (7 atoms): 283 to 390 s each on 8 vCPUs (AMD EPYC, Intel Xeon).", "rev-vdW-DF2 relaxation in VASP, 18 runs (3 to 7 atoms): 26 to 285 s each on 8 vCPUs (AMD EPYC, Intel Xeon).", "rev-vdW-DF2 single point and bands in VASP, 2 runs (7 atoms): 92 to 106 s each on 8 vCPUs (AMD EPYC).", "rev-vdW-DF2 single point and bands with spin–orbit coupling in VASP, 2 runs (7 atoms): 277 to 411 s each on 16 vCPUs (AMD EPYC, Intel Xeon).", "rev-vdW-DF2 single points in VASP, 2 runs (7 atoms): 243 to 252 s each on 8 vCPUs (AMD EPYC).", "optB86b-vdW relaxation in VASP, 18 runs (3 to 7 atoms): 31 to 329 s each on 8 vCPUs (AMD EPYC, Intel Xeon).", "optB86b-vdW single point and bands in VASP, 2 runs (7 atoms): 94 to 110 s each on 8 vCPUs (AMD EPYC, Intel Xeon).", "optB86b-vdW single points in VASP, 2 runs (7 atoms): 176 to 388 s each on 8 vCPUs (AMD EPYC).", "LDA relaxation in VASP, 18 runs (3 to 7 atoms): 15 to 486 s each on 8 vCPUs (AMD EPYC, Intel Xeon).", "LDA single point and bands in VASP, 2 runs (7 atoms): 50 to 51 s each on 8 vCPUs (AMD EPYC).", "LDA single points in VASP, 2 runs (7 atoms): 138 to 153 s each on 8 vCPUs (AMD EPYC).", "HSE06-D3(BJ) single point in VASP, 4 runs (7 atoms): 919 to 1,762 s each on 32 vCPUs (AMD EPYC, Intel Xeon).", "r²SCAN+rVV10 single points with spin in VASP, 2 runs (7 atoms): 269 to 302 s each on 8 vCPUs (AMD EPYC).", "r²SCAN+rVV10 single points of the layers, together and alone, in VASP, 2 runs (7 atoms): 151 to 163 s each on 8 vCPUs (AMD EPYC, Intel Xeon).", "r²SCAN+rVV10 relaxation in VASP (7 atoms): 215 s on 32 vCPUs (AMD EPYC)."]}